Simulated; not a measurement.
{"compound": "Yb2(C5H5)4(NH2)2", "formula": "C20H24N2Yb2", "g_per_mol": 638.5, "ligands_with_charges_guessed_from_their_bond_lengths": {"C5H5": "c1cc[cH-]c1, bound by 5 C", "NH2": "[NH2-], bound by 1 N to 2 metal atoms"}, "crystal": "The start is a measured structure (at 293 K, Zeuner and Schnick, 2007, doi:10.1107/S1600536807045187; COD 2215386). As it's used here, it's in Im-3 and is made of molecules, with 3 C20H24N2Yb2 in a primitive cell.", "method": "Plane-wave PAW DFT in VASP 6.6.1, at 520 eV, without spin–orbit coupling. rev-vdW-DF2 relaxed the crystal, with its cell and in its starting symmetry unless a mode at Γ proved clearly unstable, and the free molecule. r²SCAN-D4, r²SCAN+rVV10 and, in all but the dearest crystals, PBE0-D4 are single points on those structures. The compound is taken to stay this crystal and to evaporate whole: melting, other crystal forms, the loss of a ligand and decomposition weren't calculated, so a value doesn't show that it can be sublimed. Each molecule is in a cube that keeps it over 9 Å from its images, with a dipole correction. The crystal's k-mesh is 2×2×2 for its energies, in a primitive cell of 12.3×12.3×12.3 Å, and repeats over at least 10.5 Å for its relaxation. PBE0's exact exchange is cut off at 7 Å in both phases. No other size of molecule was tried in the vapour. Every method shares rev-vdW-DF2's harmonic vibrations. The crystal has no thermal expansion or disorder, which overstates the entropy of sublimation and the pressure. The gas is ideal, with one conformer and any mirror image. Above its melting point the real pressure is the liquid's, which is lower. The vibrations come from finite differences, of 0.007 Å in the gas and 0.007 Å in the crystal, in a cell of 144 atoms at one k-point, with Phonopy and no dipole–dipole correction. Imaginary modes count as real, and none as under 8 cm⁻¹. By our own approximation, each group that can turn has a weak further spring, so that its entropy tends to a free rotor's and doesn't grow without limit.", "known_errors": ["In a check against measurements, rev-vdW-DF2 met our marks for enthalpies and temperatures, but missed our mark for changes between like compounds. They're mostly halides, carbonyls, cyclopentadienyls and β-diketonates, with no amide or alkoxide. Some vibrations, single points and gases' shapes were redone after its first scores.", "On 69 measured crystals the enthalpy's mean error was 13% in rev-vdW-DF2, 13% in r²SCAN-D4, 19% in r²SCAN+rVV10 and 11% in PBE0-D4, with biases of +8%, +3%, +17% and +3%. Part of that is the measurements', as two of one compound differ by 13% on average, in the 39 that have several. In rev-vdW-DF2 the change between 92 like pairs was off by 14 kJ/mol (81% of its mean size), with the right sign in 40 of the 53 changes of 10 kJ/mol or more.", "On 29, the kelvins at which a measured pressure is reached were off by 8%, 12%, 8% and 12%, in that order of methods, and the pressures by a mean 1.0, 1.6, 1.0 and 1.7 powers of ten. For the 16 metal-organics, hypothetical packings included, log10 of the calculated pressure over the measured one averaged +1.2, +1.9, +0.1 and +2.4, and 9 M(acac)3's entropies of sublimation were 12 to 20% too high, which r²SCAN+rVV10's high enthalpies offset.", "Hypothetical packings were off by 24% in 25 enthalpies and 15% in 6 temperatures, in rev-vdW-DF2. The worst temperature, ZrBr4's, was off by -44%.", "A second DFT program, our DFT code, repeated 44 early crystals' static energies on the same structures. It differed by a mean 1.5% in r²SCAN+rVV10, but was always lower in rev-vdW-DF2: by 4 to 7% for compounds with carbon, and by up to 18% for halides.", "In small crystals, 680 eV (six tested) or finer grids (five) moved the static energies by 0.6% at most. Another 3 Å on the least vacuum and the mesh's least repeat (eleven) moved them by up to 0.3%, or 2% in SbI3. A larger cell for the vibrations moved six crystals' entropies by up to 1.6%, and their lowest optical modes by up to 7%, but in 39 whose first cell had forces of over 0.04 eV/Å it moved the entropy by up to 6%, and in 17 of those a low mode by 10 to 58%. ", "For a random 30 early molecules of over 35 atoms, a longer search of the gas's shapes, from another seed, gained at most 0.6 kJ/mol (0.3% of the static energy). "], "spin": {"net_unpaired_electrons": "0", "about": "No other spin of the crystal's own molecule was calculated. The monomer's spin was chosen separately. The 4f shell of Yb is held in the core, and isn't counted."}, "sublimation": [{"change": "Yb2(C5H5)4(NH2)2, crystal → Yb2(C5H5)4(NH2)2, gas", "static_energy_kJ_per_mol": {"rev-vdW-DF2": 151.7, "r²SCAN-D4": 134.9, "r²SCAN+rVV10": 156.4, "PBE0-D4": 135.1, "range": "21.5 kJ/mol, 15% of their mean size"}, "enthalpy_at_298_K_kJ_per_mol": {"rev-vdW-DF2": 145.5, "r²SCAN-D4": 128.7, "r²SCAN+rVV10": 150.2, "PBE0-D4": 128.9, "range": "21.5 kJ/mol, 16% of their mean size"}, "entropy_at_298_K_and_1_bar_J_per_mol_K": 219, "zero_point_change_kJ_per_mol": -4.7}, {"change": "1/2 Yb2(C5H5)4(NH2)2, crystal → YbC10H12N (the monomer), gas", "static_energy_kJ_per_mol": {"rev-vdW-DF2": 207.3, "r²SCAN-D4": 202.2, "r²SCAN+rVV10": 216.0, "PBE0-D4": 202.1, "range": "13.9 kJ/mol, 7% of their mean size"}, "enthalpy_at_298_K_kJ_per_mol": {"rev-vdW-DF2": 199.0, "r²SCAN-D4": 193.9, "r²SCAN+rVV10": 207.7, "PBE0-D4": 193.8, "range": "13.9 kJ/mol, 7% of their mean size"}, "entropy_at_298_K_and_1_bar_J_per_mol_K": 223, "zero_point_change_kJ_per_mol": -7.1}], "vapour_pressure_over_the_crystal": {"°C": [25, 200, 250, 300], "log10_Pa": {"r²SCAN-D4": [-6.1, 2.2, 3.5, 4.6], "r²SCAN+rVV10": [-9.9, -0.2, 1.4, 2.6], "PBE0-D4": [-6.1, 2.2, 3.5, 4.6]}, "K_at_which_it_is_133_Pa_(1_Torr)": {"rev-vdW-DF2": 534, "r²SCAN-D4": 471, "r²SCAN+rVV10": 552, "PBE0-D4": 472, "range": "81 K, 16% of their mean size"}, "share_of_the_molecules_there": {"Yb2(C5H5)4(NH2)2": {"rev-vdW-DF2": 1.0, "r²SCAN-D4": 1.0, "r²SCAN+rVV10": 1.0, "PBE0-D4": 1.0}, "YbC10H12N (the monomer)": {"rev-vdW-DF2": 8.2e-06, "r²SCAN-D4": 8.6e-08, "r²SCAN+rVV10": 5e-06, "PBE0-D4": 9.4e-08}}}, "parts_of_the_first_static_energy_kJ_per_mol": {"parting_the_rigid_molecules_in_rev-vdW-DF2": 160.7, "their_relaxing_in_the_gas_in_rev-vdW-DF2": -8.9, "the_D4_term_of_r²SCAN-D4": 80.2, "the_D4_term_of_PBE0-D4": 130.9}, "in_rev-vdW-DF2": {"mean_bonds_Å": {"measured": {"Yb–C": 2.602, "Yb–N": 2.291, "Yb to Yb (bridged, and perhaps no bond)": 3.509}, "relaxed_crystal": {"Yb–C": 2.618, "Yb–N": 2.298, "Yb to Yb (bridged, and perhaps no bond)": 3.474}, "gas": {"Yb–C": 2.613, "Yb–N": 2.313, "Yb to Yb (bridged, and perhaps no bond)": 3.504}}, "crystal": {"stability": "In its first symmetry it had an imaginary mode at Γ, so it was pushed along that and relaxed again. That lowered it by 2.2 kJ/mol, and every value is of this lower form, of which the measured one may be an average.", "density_g_per_cm3": 2.24, "short_contacts_between_molecules_Å": {"C···H": 2.58, "H···H": 2.27, "C···C": 3.58}, "lowest_optical_modes_at_Γ_cm-1": "18 20 24 30 33 36 37 38 41 42 42 44", "space_group": "I222", "hall_symbol": "I 2 2", "cell_Å_and_degrees": [14.084, 14.176, 14.223, 90.0, 90.0, 90.0], "fractional_sites": "Yb 0.0000 0.6226 0.0000; Yb 0.0000 0.0000 0.6222; Yb 0.6233 0.0000 0.0000; N 0.0000 0.5000 0.1058; N 0.1067 0.0000 0.5000; N 0.0000 0.3939 0.5000; C 0.1783 0.6364 0.0534; C 0.1816 0.6235 0.9544; C 0.1348 0.7250 0.0717; C 0.1405 0.7042 0.9113; C 0.1126 0.7670 0.9838; C 0.0579 0.1763 0.6349; C 0.9580 0.1816 0.6227; C 0.0761 0.1327 0.7230; C 0.9142 0.1420 0.7037; C 0.9871 0.1128 0.7659; C 0.1216 0.4576 0.3192; C 0.1404 0.5559 0.3241; C 0.2001 0.4090 0.3592; C 0.2304 0.5683 0.3677; C 0.2675 0.4774 0.3884; H 0.2038 0.5876 0.1070; H 0.2101 0.5627 0.9170; H 0.1206 0.7549 0.1409; H 0.6320 0.2157 0.3359; H 0.0791 0.8355 0.9734; H 0.0579 0.4987 0.1494; H 0.1124 0.2006 0.5862; H 0.9205 0.2102 0.5622; H 0.1460 0.1169 0.7520; H 0.3380 0.6353 0.2161; H 0.9763 0.0799 0.8342; H 0.1507 0.0576 0.4993; H 0.0581 0.4243 0.2908; H 0.0948 0.6130 0.2996; H 0.2073 0.3328 0.3664; H 0.7643 0.1357 0.8828; H 0.3355 0.4622 0.4216; H 0.0014 0.3502 0.4426"}, "gas": {"Yb2(C5H5)4(NH2)2": {"search": "The learned potential OrbMol-v2 relaxed 16 shaken starts, with any groups turned, and no other isomer tried. DFT relaxed the shape that it has in the crystal's start, and the potential's lowest. The second ended lower, by 11.5 kJ/mol. One ring was then turned halfway to its next atom and it was relaxed again, which gained under 0.3 kJ/mol, if anything.", "ligand_atoms_at_bonding_distance": "Yb has 10 C and 2 N (×2)", "dipole_D": 0.01, "symmetry_within_0.3_Å": {"symmetry_number": 4, "is_chiral": true}, "lowest_modes_cm-1": "26 45 47 61 66 72 78 79 89 97 103 137", "structure_Å": "Yb -0.829 -0.899 -1.255; Yb 0.829 0.899 1.255; N -0.412 -1.038 1.016; N 0.412 1.038 -1.016; C -3.368 -1.251 -0.725; C -3.108 0.111 -0.415; C -3.228 -1.417 -2.125; C -2.803 0.783 -1.624; C -2.866 -0.162 -2.683; C 0.827 -2.925 -1.366; C -0.314 -3.285 -2.132; C 1.489 -1.866 -2.035; C -0.345 -2.456 -3.284; C 0.762 -1.575 -3.221; C 2.662 -0.526 2.464; C 2.838 -0.789 1.079; C 2.995 0.831 2.699; C 3.276 0.408 0.459; C 3.363 1.414 1.457; C -1.220 2.544 1.372; C -1.301 1.734 2.532; C -0.056 3.352 1.482; C -0.184 2.033 3.357; C 0.578 3.043 2.710; H -3.643 -2.028 -0.013; H -3.156 0.559 0.574; H -3.368 -2.346 -2.674; H -2.579 1.843 -1.733; H -2.693 0.044 -3.738; H 1.145 -3.398 -0.438; H -1.024 -4.075 -1.890; H 2.404 -1.374 -1.712; H -1.090 -2.489 -4.076; H 1.019 -0.817 -3.960; H 2.342 -1.245 3.217; H 2.684 -1.747 0.588; H 2.968 1.337 3.661; H 3.523 0.535 -0.594; H 3.682 2.444 1.303; H -1.932 2.562 0.550; H -2.089 1.020 2.765; H 0.282 4.090 0.756; H 0.036 1.586 4.325; H 1.491 3.498 3.089; H -1.276 -1.058 1.566; H 0.113 -1.870 1.299; H 1.253 1.032 -1.601; H -0.090 1.895 -1.264"}, "YbC10H12N (the monomer)": {"search": "The learned potential OrbMol-v2 relaxed 32 shaken starts, with its groups turned and its ligands swung about the metal. DFT relaxed the shape that it has in the crystal's start, and the potential's lowest. They ended within 0.3 kJ/mol. One ring was then turned halfway to its next atom and it was relaxed again, which gained under 0.3 kJ/mol, if anything. A longer search with the potential, from another seed, then proposed a form. DFT relaxed that, which gained under 0.3 kJ/mol, if anything.", "net_unpaired_electrons": 0, "ligand_atoms_at_bonding_distance": "Yb has 10 C and 1 N", "dipole_D": 0.26, "symmetry_within_0.3_Å": {"symmetry_number": 2}, "lowest_modes_cm-1": "6 23 62 88 149 232 235 244 251 262 269 431", "structure_Å": "Yb 0.059 0.121 -0.174; N 0.623 1.282 -1.851; C -0.777 -1.672 -1.833; C 0.585 -1.976 -1.585; C -1.502 -1.886 -0.626; C 0.705 -2.378 -0.225; C -0.587 -2.335 0.362; C 0.952 2.032 1.313; C -0.410 2.336 1.065; C 1.002 0.855 2.114; C -1.206 1.348 1.712; C -0.332 0.443 2.371; H 0.846 2.279 -1.858; H 0.725 0.956 -2.814; H -1.195 -1.332 -2.778; H 1.397 -1.910 -2.307; H -2.576 -1.761 -0.493; H 1.622 -2.698 0.270; H -0.832 -2.598 1.389; H 1.809 2.596 0.952; H -0.782 3.175 0.481; H 1.903 0.376 2.494; H -2.295 1.313 1.730; H -0.632 -0.417 2.966"}}}, "run_times": ["r²SCAN single point on a molecule, to choose its spin, in VASP, 2 runs (24 to 48 atoms): 52 to 74 s each on 16 vCPUs (AMD EPYC, Intel Xeon).", "rev-vdW-DF2 relaxation of a crystal and its cell in VASP, 2 runs (144 atoms): 938 to 1,687 s each on 16 vCPUs (AMD EPYC).", "rev-vdW-DF2 force constants of a crystal by finite differences in VASP, 3 runs (144 atoms): 1,733 to 7,642 s each on 16 vCPUs (AMD EPYC, Intel Xeon).", "phonons and free energies from the force constants, in Phonopy, 2 runs (144 atoms): 6 to 7 s each on 4 vCPUs (AMD EPYC, Intel Xeon).", "single points on a crystal, up to r²SCAN+rVV10, in VASP (144 atoms): 1,193 s on 16 vCPUs (Intel Xeon).", "single points on a crystal, up to PBE0, in VASP (144 atoms): 10,724 s on 32 vCPUs (AMD EPYC).", "rev-vdW-DF2 single point on a molecule in its crystal's shape, in VASP, 3 runs (48 atoms): 157 to 198 s each on 16 vCPUs (AMD EPYC, Intel Xeon).", "a search of a molecule's shapes, with the learned potential OrbMol-v2, 3 runs (24 to 48 atoms): 122 to 314 s each on 8 vCPUs (AMD EPYC).", "rev-vdW-DF2 relaxation of a molecule in VASP, 7 runs (24 to 48 atoms): 371 to 4,079 s each on 16 vCPUs (AMD EPYC, Intel Xeon).", "rev-vdW-DF2 force constants of a molecule by finite differences in VASP, 3 runs (24 to 48 atoms): 1,317 to 2,615 s each on 16 vCPUs (AMD EPYC, Intel Xeon).", "single points on a molecule, up to r²SCAN+rVV10, in VASP, 2 runs (24 to 48 atoms): 244 to 340 s each on 16 vCPUs (AMD EPYC, Intel Xeon).", "single points on a molecule, up to PBE0, in VASP, 2 runs (24 to 48 atoms): 140 to 374 s each on 16 vCPUs (AMD EPYC)."]}